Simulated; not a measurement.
{"formula": "Ba2LaWO6", "space_group": "P2_1/c", "property": "relaxed structure and formation energy", "method": {"name": "r²SCAN+U (U = 3 eV on W)", "program": "dft", "known_error": "On oxides and halides with a U in our tests, it missed measured formation enthalpies by 0.03 eV per atom and volumes by 1% on average. Its competing phases and elements may have used any of our builds. Put on one zero, their energies agreed within 0.13 meV per atom in nine of ten, but about one magnetic run in fifty ended in another state."}, "notes": ["A learned potential took the relaxation's first steps, and DFT finished it. No distortion of lower symmetry was looked for, except any that an order of spins or orbitals brings, so the crystal may be unstable against one.", "The values with spin–orbit coupling rest on a further run, with no atom moved and the spins started along c. All the others leave it out.", "The hull is built from a list of measured and predicted phases of these elements, in the same method. Most of those were relaxed by a learned potential and then loosely by DFT, which in a few left the potential's cell as it was.", "The energies of the metals with a U, and of O₂, F₂ and Cl₂, each have a shift that is fitted to measured formation enthalpies.", "A label such as O1 counts that element's sites, in the structure's order.", "The formation energy is relative to bcc Ba, double hcp La, W's fitted energy and O₂'s fitted energy.", "The formation energy isn't corrected for spin–orbit coupling.", "The gap in r²SCAN+U may be too narrow, but a U on Mo or W can also open a gap in a crystal that is really a metal.", "The magnetic orders were compared without spin–orbit coupling, which is strong on W, and can change which is lowest.", "r²SCAN+U can choose the wrong magnetic order, or give one to a crystal that really has none.", "A U can give moments to a compound with one d electron that really has none, as it does the metal SrVO₃, and VO₂, whose ions really pair.", "With a U, an order of the d orbitals can distort a crystal far more than it really does."], "caution": "Some of these results are doubtful; see the notes after them.", "values": {"formation_energy_eV_per_atom": -3.059, "energy_above_hull_meV_per_atom": 32, "band_gap_eV": 1.01, "gap_is_direct": false, "least_direct_gap_eV": 1.11, "density_g_per_cm3": 7.17, "volume_Å3_per_atom": 16.06, "magnetic_order": "ferromagnetic", "kind_of_order_is_decided_in_this_method": false, "net_moment_μB_per_formula_unit": 1.0, "band_gap_with_spin_orbit_eV": 0.99, "dimensions_of_bonding": 3, "is_polar": false, "nearest_neighbours_Å": {"W–O": 1.93, "La–O": 2.35, "Ba–O": 2.73}, "neighbours": {"Ba": "12 O at 2.73 to 3.51 Å [distorted BaO₁₂ cuboctahedron]", "La": "6 O (2 at 2.35, 2 at 2.37 and 2 at 2.43 Å) [LaO₆ octahedron]", "W": "6 O (2 at 1.93 and 4 at 2.02 Å) [WO₆ octahedron]", "O1": "1 W at 2.02 Å, 1 La at 2.37 Å and 4 Ba at 2.73 to 3.42 Å", "O2": "1 W at 1.93 Å, 1 La at 2.43 Å and 4 Ba at 2.79 to 3.42 Å", "O3": "1 W at 2.02 Å, 1 La at 2.35 Å and 3 Ba (1 at 2.73, 1 at 3.01 and 1 at 3.03 Å)"}, "shortest_distances_of_other_pairs_Å": {"Ba–W": 3.62, "Ba–La": 3.66}, "lowest_mixture_of_other_formulas": [{"formula": "Ba2WO5", "space_group": "Pnma", "share_of_atoms": 0.4, "formation_energy_eV_per_atom": -2.924, "structure_is_from": "the Materials Project"}, {"formula": "Ba3WO6", "space_group": "P1", "share_of_atoms": 0.333, "formation_energy_eV_per_atom": -2.936, "structure_is_by_analogy": true}, {"formula": "La2O3", "space_group": "P-3m1", "share_of_atoms": 0.25, "formation_energy_eV_per_atom": -3.771, "structure_is_from": "the Materials Project"}, {"formula": "W", "share_of_atoms": 0.017}], "energy_above_that_mixture_meV_per_atom": 32}, "structure": {"cell": {"a": 6.122, "b": 6.054, "c": 10.57, "beta": 124.91}, "sites": [["Ba", "4e", 0.2543, 0.0171, 0.7532], ["La", "2a", 0, 0, 0], ["W", "2d", 0.5, 0, 0.5], ["O", "4e", 0.2126, 0.006, 0.2708], ["O", "4e", 0.282, 0.6951, 0.0282], ["O", "4e", 0.3292, 0.2393, 0.0305]], "relaxed_in": "r²SCAN+U (U = 3 eV on W)", "before_relaxation": {"source": "a calculated one from the Materials Project", "space_group": "Pn-3", "origin_choice": 2, "cell": {"a": 8.744}, "sites": [["Ba", "2a", 0.25, 0.25, 0.25], ["Ba", "6d", 0.25, 0.75, 0.75], ["La", "4b", 0, 0, 0], ["W", "4c", 0.5, 0.5, 0.5], ["O", "24h", 0.0232, 0.2293, 0.5255]]}}, "notes_on_the_results": {"notes": ["The crystal's relaxation moved far from the starting structure.", "The crystal's relaxation began in space group Pn-3 with 40 atoms in the primitive cell, and didn't keep that symmetry.", "Through its 12 O, Ba shares faces with 6 Ba, 4 La and 4 W, and corners with 12 Ba. Through its 6 O, La shares faces with 8 Ba, and corners with 6 W. Through its 6 O, W shares faces with 8 Ba, and corners with 6 La.", "Another structure of this formula, one from the Materials Project in space group C2/m, lies 2 meV per atom below the crystal, which counts as a tie, and has nearly the same volume.", "The lowest calculated mixture of competing phases rests on the fitted energy of W, with which that metal's compounds are usually off by 0.1 eV for each of its atoms, and seldom by over 0.3. Alloys and other metal-rich compounds of W are left out in r²SCAN+U, and one of them might lower the mixture.", "The magnetic order is undecided, since the lowest states are too close to rank with confidence.", "The gap depends on the order: in r²SCAN+U and on the same k-points, another state, with opposed spins and no net moment, has a gap that is 0.20 eV wider.", "Occupations of the d shells' natural orbitals, out of 1 for each spin, with U = 3 eV on W: W, majority 0.96, 0.39, 0.36, 0.30, 0.29 and minority 0.37, 0.36, 0.26 × 2, 0.21.", "The electrons with a U may settle in several states, and this is the lowest that a search found in this cell. The orbitals with a U have less symmetry than the starting structure, and the atoms were free to follow.", "The band gap is indirect, from the zone-boundary point k = (0.5, 0, 0) to Γ. Both edges of the gap belong to the majority spin. The least direct gap within one spin lies at a point near k = (0.01, 0, 0.37). Here k is in the reciprocal axes of the conventional cell."]}, "run_times": {"relaxation_and_ground_state": ["The learned potential PET-MAD, first guess at the structure, which DFT may not use (40 atoms): 17 s on 4 vCPUs (Intel Xeon).", "r²SCAN+U single point, 4 runs (40 atoms, spin-polarised): from 23 s to 8.9 min (both of those: 3×3×3 k-mesh) on 4 vCPUs, summing to 12 min.", "r²SCAN+U search for the lowest filling of the orbitals, 3 runs (40 atoms, 4 k-points, spin-polarised, light settings): 1.9 to 32 min each on 4 vCPUs, summing to 44 min.", "r²SCAN+U relaxation (40 atoms, 32 k-points, spin-polarised, 14 steps): 11 min on 4 vCPUs (AMD EPYC 9R45).", "r²SCAN+U relaxation, 2 runs (40 atoms, spin-polarised): 1.8 min (54 k-points, 2 steps) and 2.5 min (36 k-points, 6 steps) on 16 vCPUs (AMD EPYC).", "r²SCAN+U relaxation (40 atoms, 36 k-points, spin-polarised, 2 steps): 5 s on one H100 GPU.", "r²SCAN+U relaxation, unconverged (40 atoms, 36 k-points, spin-polarised, 30 steps): 14 min on 16 vCPUs (AMD EPYC).", "r²SCAN+U single point, 18 runs: from 8 s (40 atoms, 12 k-points, spin-polarised, light settings) to 61 s (40 atoms, 72 k-points, spin-polarised) on 16 vCPUs, summing to 9.7 min.", "r²SCAN+U relaxation, 3 runs (spin-polarised): from 98 s (40 atoms, 72 k-points, 2 steps) to 5.5 min (80 atoms, 36 k-points, 2 steps) on 16 vCPUs (Intel Xeon), summing to 10 min.", "r²SCAN+U single point with band energies, 3 runs (20 atoms, spin-polarised): from 14 s (24 k-points, bands at 19 k-points) to 40 s (108 k-points, bands at 45 k-points) on 16 vCPUs, summing to 91 s.", "r²SCAN+U+SOC single point with band energies (20 atoms, 24 k-points, bands at 19 k-points): 62 s on 16 vCPUs (Intel Xeon).", "Together these used 15 vCPU-hours and 5 s of an H100."]}}